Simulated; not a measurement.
{"series": "A molecule breaks one of a surface atom's bonds (the etchant: HCl; the proton's relay: none; the surface: β-Si₃N₄(0001) with 6.0 NH₂ and 6.0 NH per nm²; the site: 1; the bond: to *NH (a back bond); the atom's end groups: F; the atom's bonds to the solid: 3)", "what_changes": "the reacting element", "about": "These values are gathered from the members' own records, and the series may have further members that aren't given here. A pair of members is compared in the methods that have both. The methods disagree on it if two put it in opposite orders, each by more than any stated margin, and it's otherwise too close to tell if one is within that margin. Signs are counted likewise. A percentage is null where the mean size is within the margin. Agreement between methods doesn't show that they're right.", "quantities": [{"quantity": "the adsorption energy, in eV"}, {"quantity": "the reaction energy, in eV", "methods_and_checks": [{"for": ["Ge"], "about": "Plane-wave PAW DFT on slabs in VASP 6.6.1, with no zero-point terms. A learned potential proposed the structures, r²SCAN+rVV10 converged them, and any other method is a single point on those. Where 17 saddles from the same search were set against experiments, mostly for small molecules on silicon and metals, r²SCAN+rVV10's energy from the gas was off by 0.38 eV on average (70% of their mean size), and too low in 16. Against seven measured activation energies of eliminations from silanes, halodisilanes and germanes in the gas, r²SCAN+rVV10 with zero-point terms was off by 0.18 eV on average (8%), and missed our mark on the changes between like reactions (0.28 eV off, or about 100% of their mean size). On those molecules ωB97M-V (7%) and CCSD(T) (5%) met our marks. The highest step of one atom's removal didn't predict the measured activation energies of eight whole etches of Si and SiO₂, and missed our mark. Three of those, all by halogens or their atoms, had a stage for which no path to a stable product was found, and the other five were off by 0.8 eV on average (about 80%). These checks, and any counts of repeated searches, are from calculations in our DFT code, another code. The quickest 26 of 28 steps that were searched afresh in both codes had the same sort of outcome, though in one a search found only a part of the path. Their r²SCAN+rVV10 barriers and other energies differed by a mean 0.018 eV (under 2%), and by at most 0.05 eV but for two reaction energies (0.13 and 0.28 eV), whose searches probably found different products. The other 2 weren't compared. RPBE has no dispersion term, so can put a state that dispersion binds, as it does a large adsorbed molecule, far too high. The methods' agreement is therefore also counted without it. A value “on a cluster” is a hybrid's on the slab, corrected to the named method on a cluster that is cut from it, and so isn't independent of that hybrid's."}, {"for": ["Hf", "Sn", "Ti", "Zr"], "about": "Plane-wave PAW DFT on slabs in VASP 6.6.1, with no zero-point terms. A learned potential proposed the structures, r²SCAN+rVV10 converged them, and any other method is a single point on those. Where 17 saddles from the same search were set against experiments, mostly for small molecules on silicon and metals, r²SCAN+rVV10's energy from the gas was off by 0.38 eV on average (70% of their mean size), and too low in 16. Against seven measured activation energies of eliminations from silanes, halodisilanes and germanes in the gas, r²SCAN+rVV10 with zero-point terms was off by 0.18 eV on average (8%), and missed our mark on the changes between like reactions (0.28 eV off, or about 100% of their mean size). On those molecules ωB97M-V (7%) and CCSD(T) (5%) met our marks. The highest step of one atom's removal didn't predict the measured activation energies of eight whole etches of Si and SiO₂, and missed our mark. Three of those, all by halogens or their atoms, had a stage for which no path to a stable product was found, and the other five were off by 0.8 eV on average (about 80%). These checks, and any counts of repeated searches, are from calculations in our DFT code, another code. The quickest 26 of 28 steps that were searched afresh in both codes had the same sort of outcome, though in one a search found only a part of the path. Their r²SCAN+rVV10 barriers and other energies differed by a mean 0.018 eV (under 2%), and by at most 0.05 eV but for two reaction energies (0.13 and 0.28 eV), whose searches probably found different products. The other 2 weren't compared. RPBE has no dispersion term, so can put a state that dispersion binds, as it does a large adsorbed molecule, far too high. The methods' agreement is therefore also counted without it."}], "agreement": {"margin": 0.03, "all methods but CCSD(T) on a cluster and RPBE and ωB97M-V on a cluster": {"on_each_pair's_order": {"agree": 10, "disagree": 0}}, "all methods": {"on_each_pair's_order": {"agree": 10, "disagree": 0}}, "HSE06-D3(BJ) against r²SCAN+rVV10": {"on_each_pair's_order": {"agree": 10, "disagree": 0}, "mean_difference": 0.078, "mean_absolute_difference_as_percent_of_the_mean_size": 6.9}, "rev-vdW-DF2 against r²SCAN+rVV10": {"on_each_pair's_order": {"agree": 10, "disagree": 0}, "mean_difference": 0.176, "mean_absolute_difference_as_percent_of_the_mean_size": 15.5}, "RPBE against r²SCAN+rVV10": {"on_each_pair's_order": {"agree": 10, "disagree": 0}, "mean_difference": 0.798, "mean_absolute_difference_as_percent_of_the_mean_size": 70.4}}}]}